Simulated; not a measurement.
{"fragment": "CCHCHC(C)C", "formula": "C6H2", "covered_by": "O*, 4 in the cell, or 3.7 a nm²", "face": "Ir(211)", "about": "Part of a network of reactions for the thermal atomic layer deposition of Ir on itself. The slab was cut from the crystal at rev-vdW-DF2's lattice (a = 3.859 Å), and is 8.5 Å thick, with its lowest 50% of atoms held. It has (111) terraces three atoms wide, between (100) steps. In rev-vdW-DF2's tests of this slab with Cl, CO and an adatom, a finer k-mesh than the energies' moved an energy of adsorption by up to 0.008 eV (0.4%), a wider cell (where the site was the same) by 0.009 eV (0.5%), and more held layers by 0.02 eV (1.2%), where the percentages are of those energies' mean size.", "method": "Plane-wave PAW DFT in our DFT code. rev-vdW-DF2 made the structures and vibrations, from starts that learned potentials proposed, and r²SCAN+rVV10, optB88-vdW and RPBE are single points on those structures. optB88-vdW is close kin to rev-vdW-DF2, so their agreement shows little. RPBE has no dispersion, so it binds large fragments too weakly, to the slab and to each other. A star marks what is adsorbed. Energies are electronic, with no zero-point energy unless they say so. PET-MAD ran with D3 dispersion. The slab is Ir72, with its lowest 36 atoms held, in a cell of 1.09 nm² by 25 Å, with a dipole correction. Its k-mesh is 2×2 shifted for structures and 3×3 shifted for energies, which are extrapolated from a Gaussian smearing of 0.2 eV. Each energy had a search for lower electronic states. rev-vdW-DF2's also tested for a magnet, and the other methods have spin only where it found one. In a bond or a structure the slab's atoms are marked (s) and the layer's (l), and z is from the slab's highest atom under the layer alone. Atoms count as bonded within 1.22 times the sum of their covalent radii plus 0.1 Å, and hollows of different stacking aren't told apart. Wavenumbers are with the slab held still, so by the reduced mass the stretch of a bond to one of its atoms is too low, by up to about half where that atom is much the lighter. The layer is held still too, so the stretch of a heavy atom's bond to one of its light atoms can be several times too low. The layer's copies are spectators, and whatever the equation names is added to them. Every structure has that same count, which stay whole on the slab but are arranged anew, and its energy is taken against the layer alone, as its own search arranged it, which needn't be the lowest way. What is added can squeeze the spectators into the rest of a small cell, which can cost more than on a wide face at this coverage. Only a metal atom that is added, bare or in a complex, may bond to spectators, and not if one of its ligands is their like. Any other bond to one counts as another species, and so as another step. Whether such a layer would form, or last at a process's temperature, isn't tested here.", "the_layer_alone_in_rev-vdW-DF2": {"copies_by_their_bonds": {"O to 2 Ir": 4}}, "known_errors": ["Against 9 binding energies of H, O and small molecules on Ru, Rh and Ir, derived from measurements, the mean absolute error was 0.33 eV (29% of the mean size) in rev-vdW-DF2, 0.49 (43%) in r²SCAN+rVV10, 0.33 (29%) in optB88-vdW and 0.29 (25%) in RPBE. In rev-vdW-DF2, all of them were too strong. RPBE's error is mostly that of NH₃ and two alkanes, which it binds too weakly or not at all. In rev-vdW-DF2, 7 differences between them of over 0.2 eV (0.61 on average) were 25% off, and 100% had the right sign. So rev-vdW-DF2 missed our pass mark (0.2 eV and 25%, with differences under 50% off and 85% right in sign). Trends between faces are barely tested. No measured case had a halogen, a precursor or a large ligand, or was on Mo or a compound.", "That check is of clean faces. Among spectators only two values were checked, water's binding among O on Ru and CO's barrier to burning among O on Rh (with 0.44 of a layer, against the measured 0.5), and the mean absolute error was 0.18 eV (20% of the mean size) in rev-vdW-DF2, 0.33 (37%) in r²SCAN+rVV10, 0.18 (21%) in optB88-vdW and 0.27 (30%) in RPBE. These are too few for a pass.", "A lower arrangement may exist. A fragment that is no step's reactant has seldom had such a start.", "Of 161 random states and tops on covered faces, a search twice as long from another seed found one lower by over 0.1 eV for 29 (18%), by 1.12 eV at most, and only a higher one for 25. It found one for 1 of the 2 that had none.", "In 14 random cases with no spin in the narrower cells, VASP's r²SCAN+rVV10 gave the saddles' heights over their two ends within 0.008 eV of this program's on average (1.0% of their mean size), and 0.04 eV at worst."], "search": "The learned potential PET-MAD relaxed 68 starts, and then 48 changes to the lowest. Some were set aside, as a spectator rose out of contact with the slab (9 starts); it broke up (8 starts); it bonded to a spectator (3 starts). Another learned potential relaxed the lowest again. DFT relaxed 5 of the proposed structures.", "reaction": "6 CH4(g) → CCHCHC(C)C* + 11 H2(g)", "its_energy_eV": {"covered": {"rev-vdW-DF2": 7.97, "r²SCAN+rVV10": 8.72, "optB88-vdW": 8.14, "RPBE": 10.04, "range": "2.07 eV, 24% of their mean size (0.75 eV without RPBE)", "signs": "agree"}, "clean": {"rev-vdW-DF2": 6.43, "r²SCAN+rVV10": 7.08, "optB88-vdW": 6.6, "RPBE": 8.31}}, "rise_from_the_clean_face_eV": {"rev-vdW-DF2": 1.54, "r²SCAN+rVV10": 1.63, "optB88-vdW": 1.54, "RPBE": 1.73, "range": "0.19 eV, 12% of their mean size (0.09 eV without RPBE)", "signs": "agree"}, "in_rev-vdW-DF2": {"bonded": "C to 3 Ir (×2); C to 2 Ir", "bonded_on_the_clean_face": "C to 3 Ir (×2); C to 2 Ir", "bonds_to_the_slab_Å": {"C1–Ir(s)": [2.03, 2.05, 2.08], "C7–Ir(s)": [1.94, 1.94], "C8–Ir(s)": [1.96, 2.0, 2.13]}, "own_bonds_Å": {"C1–C2": 1.41, "C2–H3": 1.1, "C2–C4": 1.39, "C4–H5": 1.09, "C4–C6": 1.41, "C6–C7": 1.42, "C6–C8": 1.44}, "bader_charge_e": -0.69, "bader_charges_e": {"C1": -0.34, "C2": 0.02, "H3": 0.09, "C4": 0.04, "H5": 0.07, "C6": 0.02, "C7": -0.26, "C8": -0.34}, "work_function_eV": {"the_layer_alone": 6.24, "with_it": 5.6}, "wavenumbers_cm-1": "128 277 288 325 373 397 416 514 538 615 628 675 755 789 907 989 1105 1175 1193 1307 1404 1447 3053 3104", "to_the_nearest_spectators_Å": ["C7–O(l) 2.85", "C1–O(l) 2.90", "C1–O(l) 2.93"], "structure_Å": "C1 0.00 0.00 0.71; C2 -0.50 -0.41 1.96; H3 -0.64 0.37 2.72; C4 -0.91 -1.71 2.24; H5 -1.39 -1.94 3.19; C6 -0.80 -2.72 1.27; C7 -1.48 -3.95 1.08; C8 -0.18 -2.52 -0.01; Ir(s) -1.31 0.63 -0.77; Ir(s) 0.90 -1.06 -0.77; Ir(s) 1.17 1.54 0.02; Ir(s) -0.94 -5.50 0.05; Ir(s) -3.11 -3.77 0.05; Ir(s) -1.62 -1.98 -1.48; Ir(s) 0.55 -3.73 -1.43; O(l) 0.25 -6.19 1.43; O(l) 0.45 2.80 1.33; O(l) 2.75 0.90 1.17"}, "run_times": ["a search for a fragment's layers with the learned potential PET-MAD (94 atoms): 4,144 s on 16 vCPUs (AMD EPYC).", "anneals by molecular dynamics, and relaxations with a learned potential, and not DFT (76 atoms): 67 s on one shared H100.", "relaxations with a learned potential, and not DFT, 2 runs (76 to 84 atoms): 1 to 2 s each on one shared H100.", "rev-vdW-DF2 relaxation of a slab in our DFT code, 10 runs (76 to 84 atoms): 55 to 238 s each on 16 vCPUs (AMD EPYC, Intel Xeon).", "rev-vdW-DF2 single point on a slab in our DFT code, with a search for lower electronic states, 3 runs (76 to 84 atoms): 44 to 337 s each on 16 vCPUs (AMD EPYC, Intel Xeon).", "a search for a fragment's poses with the learned potential PET-MAD (80 atoms): 470 s on 16 vCPUs (AMD EPYC).", "a search for a fragment's poses among spectators with the learned potential PET-MAD (84 atoms): 365 s on 16 vCPUs (Intel Xeon).", "r²SCAN+rVV10 single point on a slab in our DFT code, with a search for lower electronic states, 2 runs (76 to 84 atoms): 210 to 226 s each on 16 vCPUs (AMD EPYC).", "optB88-vdW single point on a slab in our DFT code, with a search for lower electronic states, 2 runs (76 to 84 atoms): 52 to 59 s each on 16 vCPUs (AMD EPYC).", "RPBE single point on a slab in our DFT code, with a search for lower electronic states, 2 runs (76 to 84 atoms): 50 to 120 s each on 16 vCPUs (AMD EPYC, Intel Xeon).", "rev-vdW-DF2 force constants of an adsorbate by finite differences in our DFT code, 2 runs (84 atoms): 465 to 1,248 s each on 16 vCPUs (AMD EPYC, Intel Xeon)."]}